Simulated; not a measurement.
{"material": "amorphous Sb₃₄Ge₃₁Te₃₅", "nominal_atomic_percent": {"Ge": 31.0, "Sb": 34.0, "Te": 35.0}, "how_its_cells_were_made": "A learned potential (a NEP) cooled 6 melts of about 100 atoms (starting temperature 1200 K) at 0.7 K/ps, under 0.3 GPa, and another, PET-MAD, annealed them. VASP, in r²SCAN+rVV10 without spin, then relaxed each glass's atoms and volume at 0 K. The melts were cooled under a load, which was chosen to bring six trial glasses near their measured densities. So fast a quench leaves more disorder than a real glass has, and the composition may really crystallise or unmix.", "cell": "Number 3 of 6. One cell's values scatter about the glass's.", "atoms_in_the_cell": {"Ge": 31, "Sb": 34, "Te": 35}, "structure": {"method": "A learned potential's quench, last relaxed in r²SCAN+rVV10 by our DFT code.", "cubic_cell_side_angstrom": 14.636, "positions_angstrom": {"Ge": [[5.91, 3.77, 12.8], [9.08, 8.64, 11.01], [10.03, 3.75, 14.15], [11.73, 3.16, 12.4], [2.24, 9.99, 11.47], [11.55, 7.47, 14.37], [3.16, 4.0, 4.68], [1.26, 6.81, 13.15], [11.45, 3.84, 1.54], [14.32, 11.25, 1.29], [14.43, 12.07, 6.55], [9.43, 6.13, 14.33], [4.71, 7.88, 4.06], [11.12, 10.24, 8.04], [12.58, 10.78, 12.17], [10.07, 13.69, 13.34], [2.69, 6.49, 4.11], [10.74, 9.21, 12.78], [9.8, 0.28, 0.85], [8.09, 8.95, 2.82], [5.5, 7.15, 12.82], [2.56, 7.77, 0.47], [13.56, 6.14, 13.78], [0.31, 12.07, 9.04], [5.52, 3.54, 5.34], [5.65, 8.77, 1.98], [5.67, 3.4, 7.84], [6.31, 1.58, 3.95], [7.98, 6.9, 12.45], [9.4, 11.15, 2.61], [14.25, 6.22, 5.65]], "Sb": [[7.33, 12.68, 6.06], [8.52, 8.62, 5.53], [5.63, 7.77, 9.3], [6.26, 6.19, 5.47], [6.48, 9.77, 7.34], [10.91, 5.76, 3.39], [8.37, 6.33, 2.16], [0.41, 0.93, 4.96], [13.27, 10.6, 4.57], [12.74, 14.24, 9.76], [7.78, 12.2, 13.23], [4.14, 0.06, 3.19], [14.01, 4.1, 0.83], [3.31, 2.87, 9.11], [8.53, 0.1, 4.43], [4.1, 6.09, 7.54], [3.86, 13.3, 10.09], [11.21, 1.52, 2.84], [2.12, 0.32, 8.4], [7.38, 5.55, 8.51], [6.84, 1.11, 8.56], [7.61, 10.84, 10.5], [1.2, 9.96, 3.23], [9.34, 1.08, 7.1], [0.75, 7.18, 2.41], [2.94, 0.88, 13.55], [4.23, 5.32, 11.29], [8.02, 2.0, 14.36], [4.16, 10.02, 5.57], [7.95, 13.22, 1.75], [12.33, 3.24, 7.12], [13.35, 14.16, 3.1], [3.68, 10.23, 0.73], [10.91, 1.91, 10.13]], "Te": [[13.67, 1.96, 13.69], [11.57, 11.56, 1.1], [9.74, 12.24, 9.34], [8.04, 4.51, 11.15], [13.29, 5.71, 8.06], [9.97, 11.2, 5.25], [2.32, 4.41, 13.14], [13.31, 9.97, 9.75], [12.8, 14.21, 6.61], [5.78, 11.72, 3.87], [4.95, 6.44, 0.68], [12.73, 5.37, 11.45], [2.14, 13.07, 12.36], [5.02, 14.38, 6.88], [5.03, 14.46, 0.51], [8.6, 9.74, 14.25], [9.61, 3.76, 6.32], [10.11, 7.83, 8.81], [1.93, 7.66, 6.43], [4.83, 9.75, 12.71], [2.82, 10.87, 8.92], [14.62, 9.93, 13.67], [12.57, 8.33, 6.01], [12.64, 13.38, 12.69], [1.57, 7.55, 10.64], [7.04, 3.25, 2.09], [13.4, 3.43, 4.54], [4.98, 1.46, 11.61], [0.2, 1.43, 10.19], [1.86, 12.86, 5.15], [11.81, 8.25, 2.21], [2.27, 2.28, 2.82], [0.61, 13.72, 1.06], [1.71, 3.69, 6.83], [8.9, 0.55, 11.48]]}}, "density": {"method": "The volume that VASP's r²SCAN+rVV10 gave after the learned potential's quench.", "known_error": "It was about 4% under the measured density in 32 chalcogenide glasses and films.", "g_per_cm3": 5.75}, "thermal_conductivity": {"method": "Calculated by the harmonic theory of Allen and Feldman, in r²SCAN+rVV10 without spin, by our plane-wave PAW DFT code. That relaxed the cell's atoms again at its volume, to 0.003 eV/Å, and found its force constants by perturbation theory, at 300 eV and Γ. They were interpolated to 4×4×4 wavevectors. The long-ranged forces of the Born charges are left out in this cell, where the filled and empty levels at that k-point, which may be a defect's, lie within 0.5 eV, and the levels there are smeared by 0.05 eV. A mode's diffusivity sums its couplings to the others by the heat flux, and we gave that sum's delta function a Gaussian's standard deviation of 0.31 meV, which is four spacings of the lower half of the modes. The modes have Bose–Einstein statistics, and the structure is frozen at every temperature. Anharmonicity, the long free paths of sound waves, any electrons' heat and a film's interfaces are left out.", "known_error": "It usually reads low, and it failed its check on changes. For about 35 chalcogenide glasses and films at room temperature, it gave a median of about 0.75 of the measured value, and 0.6 to 1.15 for eight in ten. Most bulk selenides read about 0.7, as did Ge₂Sb₂Te₅, the best-measured film, while one laboratory's films and two Te-rich glasses mostly read high. It followed the changes among bulk Ge–Ga–Se glasses, but among like tellurides it did worse than assuming none. Other temperatures are unchecked, and many such glasses soften or crystallise below 600 K.", "at_300_k_w_per_m_k": 0.168, "along_x_y_and_z_at_300_k_w_per_m_k": [0.159, 0.172, 0.172], "by_temperature_w_per_m_k": {"100 K": 0.157, "150 K": 0.163, "200 K": 0.166, "250 K": 0.167, "300 K": 0.168, "400 K": 0.169, "500 K": 0.169, "600 K": 0.169}}, "run_times": ["r²SCAN+rVV10 relaxation, perturbation theory and Allen–Feldman sums in our DFT code (100 atoms): 1,047 s on 16 vCPUs (AMD EPYC)."]}